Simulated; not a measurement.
{"formula": "CsTlSnO3", "space_group": "C2/c", "property": "band gap", "method": {"name": "HSE06, without phonons or spin–orbit coupling, but for the values that name the coupling", "program": "dft", "known_error": "In our tests on 31 oxides and halides of Zn, Cd, Ga, In, Ge, Sn or Sb, HSE06's gap was nearly always narrower than the measured one, by 0.55 eV on average."}, "notes": ["HSE06's band edges were sought on its k-mesh, at points where the ground state's bands lie at or near their edges, and where its own levels pointed to a narrower gap. So a place that symmetry doesn't fix is usually taken from those bands, and is only rough.", "The change that spin–orbit coupling makes to the gap is from HSE06 made self-consistent with it.", "Coordinates of k are in the reciprocal axes of the conventional cell."], "values": {"band_gap_eV": 3.14, "gap_type": "indirect", "valence_top_at": "zone-boundary point k = (0.5, 0.5, −0.5)", "conduction_bottom_at": "zone-boundary point k = (0, 1, 0)", "least_direct_gap_eV": 3.37, "least_direct_gap_at": "near k = (0.5, 0, −0.53)", "band_gap_with_spin_orbit_eV": 3.07, "least_direct_gap_with_spin_orbit_eV": 3.14}, "structure": {"cell": {"a": 7.118, "b": 13.744, "c": 5.591, "beta": 103.61}, "sites": [["Cs", "4e", 0, 0.1009, 0.25], ["Tl", "4e", 0, 0.7075, 0.25], ["Sn", "4e", 0, 0.449, 0.25], ["O", "4e", 0, 0.3078, 0.25], ["O", "8f", 0.1703, 0.4583, 0.9864]], "relaxed_in": "r²SCAN", "starting_structure": "a calculated one from the Alexandria database"}, "ground_state": {"method": "r²SCAN", "program": "dft", "energy_above_hull_meV_per_atom": 99, "band_gap_eV": 2.42, "band_gap_with_spin_orbit_eV": 2.37, "magnetic_order": "none"}, "run_times": {"this_property": ["HSE06 single point with band energies, 2 runs (12 atoms): 17 s (20 k-points, bands at 3 k-points) and 24 s (45 k-points, bands at 6 k-points) on 16 vCPUs (Intel Xeon).", "HSE06+SOC single point with band energies (12 atoms, 20 k-points, bands at 3 k-points): 51 s on 16 vCPUs (AMD EPYC).", "Together these used 25 vCPU-minutes."]}}